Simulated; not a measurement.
{"formula": "Na3Eu(CO3)3", "space_group": "Ama2", "property": "Mössbauer parameters", "of": {"nucleus": "151Eu"}, "method": {"name": "r²SCAN", "program": "dft", "known_error": "In our tests its isomer shifts missed 26 measured ones by 1.3 mm/s on average, of a range of 14."}, "notes": ["The parameters are for atoms at rest. Velocities are for the γ ray of 21.54 keV. The coupling is eQVzz, for the ground level's tabulated quadrupole moment Q of +903 mb (Stone, IAEA, INDC(NDS)-0833, 2021).", "The isomer shift is against EuF₃, from the density at the nucleus by a straight line that is fitted to the measured shifts of 26 sites. It spreads the shifts of Eu(II) about half as widely again as they are measured. For Eu(III) it has held only in oxides and a fluoride. Beside Cl and Br, r²SCAN left that ion partly divalent, and its shift 4 mm/s too low. We haven't compared this nucleus's calculated couplings with measured ones.", "Spin–orbit coupling is left out, which can move the gradients at and beside Eu. In our tests it moved some heavy elements' by next to nothing, and Bi's in Bi₂Se₃ by over half.", "The gradients are those of the magnetic state, whose order, uneven filling of the orbitals or slight distortion can give a site a gradient or an asymmetry that the structure's symmetry forbids.", "The remaining notes are on the crystal's structure and ground state.", "r²SCAN puts Eu's filled 4f levels too high, which narrows the gap of a compound of divalent Eu or closes it, and its volume can be 5% too small. It also binds trivalent Eu too weakly, by about 0.6 eV for each Eu atom beyond its usual error, in our test against measurement.", "Beside the open 4f shell of trivalent Ce, Eu or Yb, the gap in r²SCAN usually opens at the 4f levels, and was 4 to 8 times too narrow in our tests on five oxides.", "r²SCAN can choose the wrong magnetic order, or give one to a crystal that really has none."], "caution": "The crystal's structure or ground state is in some doubt; see the notes after the results.", "values": {"sites": {"Eu": {"isomer_shift_mm_per_s": -0.3, "quadrupole_coupling_mm_per_s": null}}}, "structure": {"cell": {"a": 9.941, "b": 11.006, "c": 7.144}, "sites": [["Na", "4a", 0, 0, 0], ["Na", "4b", 0.25, 0.0164, 0.3189], ["Na", "4b", 0.25, 0.2936, 0.4327], ["Eu", "4b", 0.25, 0.2266, 0.9293], ["C", "4b", 0.25, 0.0105, 0.703], ["C", "8c", 0.0011, 0.2976, 0.7582], ["O", "4b", 0.25, 0.0076, 0.8858], ["O", "4b", 0.25, 0.1146, 0.6231], ["O", "4b", 0.25, 0.4118, 0.1094], ["O", "8c", 0.0098, 0.1984, 0.8507], ["O", "8c", 0.1101, 0.3584, 0.7273], ["O", "8c", 0.1127, 0.1624, 0.2011]], "relaxed_in": "r²SCAN", "starting_structure": "a measured one from the Crystallography Open Database"}, "ground_state": {"method": "r²SCAN", "program": "dft", "energy_above_hull_meV_per_atom": 0, "magnetic_order": "ferromagnetic", "kind_of_order_is_decided_in_this_method": false}, "notes_on_the_results": {"notes": ["At Eu the calculation gives a quadrupole coupling eQVzz of −6.33 mm/s, from Vzz = −5.03 at 12° to its shortest bond (to O) and η = 0.90, with Vzz in 10²¹ V/m².", "No quadrupole coupling is given as a value, since the f shell isn't half full, and this calculation can't be relied on for which of its orbitals are filled.", "No hyperfine field is given, since in our tests at Eu and Gd its contact part was 3 to 8 times the whole measured field.", "The remaining notes are on the crystal's structure and ground state.", "Its Eu has a moment of about 6 μB, which marks it as trivalent, or nearly so. The real trivalent ion has no moment in its ground state, since its orbital moment, which is left out here, cancels its spin. r²SCAN also puts its one empty majority-spin 4f level at or just above the Fermi level, which closes any real gap or makes it far too narrow.", "The magnetic order is undecided, since the lowest states are too close to rank with confidence.", "The gap depends on the order: in r²SCAN and on the same k-points, another state, with opposed spins and no net moment, has a gap that is 0.06 eV wider.", "A distortion to a lower symmetry shifts atoms by up to 0.04 Å, which is averaged out in the structure that is given."]}, "run_times": {"this_property": ["r²SCAN single point with electric field gradients (64 atoms, 64 k-points, spin-polarised): 7.7 min on 16 vCPUs (AMD EPYC)."]}}